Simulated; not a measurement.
{"formula": "C15H22AlNO", "space_group": "P-1", "property": "relaxed structure and formation energy", "method": {"name": "r²SCAN+rVV10", "program": "dft", "known_error": "On molecular and organic crystals with hydrogen in our tests, none with a Hubbard U, it put 14 formation energies 0.1 eV per atom below their measured enthalpies, and made volumes 5% too small, on average. Its competing phases and elements may have used any of our builds. Put on one zero, their energies agreed within 0.13 meV per atom in nine of ten, but about one magnetic run in fifty ended in another state."}, "notes": ["The hull is built from a list of measured and predicted phases of these elements, in the same method. Most of those were relaxed by a learned potential and then loosely by DFT, which in a few left the potential's cell as it was.", "The formation energy leaves out zero-point energy, which matters with so much hydrogen.", "The cohesive energy is relative to free atoms, and not to free molecules.", "An organic compound can lie far above the hull and still keep, since its bonds change only over high barriers.", "The groups are judged by their atoms' distances, and leave out bonds to metals.", "A label such as H1 counts that element's sites, in the structure's order.", "The formation energy is relative to N₂ molecules, H₂ molecules, fcc Al, graphite and O₂ molecules.", "Our list of phases has no other structure of this formula, so none was compared.", "In a crystal of molecules, the gap in r²SCAN+rVV10 was typically 35 to 45% narrower than by G₀W₀ in our tests."], "structure": {"cell": {"a": 7.658, "b": 7.877, "c": 12.502, "alpha": 71.16, "beta": 86.02, "gamma": 82.74}, "sites": [["N", "2i", 0.2462, 0.4795, 0.4999], ["H", "2i", -0.0241, 0.7443, 0.8422], ["H", "2i", 0.0582, 0.0185, 0.2016], ["H", "2i", 0.0348, 0.2089, 0.5589], ["H", "2i", 0.0665, 0.8714, 0.7118], ["H", "2i", 0.0671, 0.3987, 0.9318], ["H", "2i", 0.1125, 0.1312, 0.4436], ["H", "2i", 0.0991, 0.2712, 0.7333], ["H", "2i", 0.1599, 0.3662, 0.2728], ["H", "2i", 0.1813, 0.5501, 0.7413], ["H", "2i", 0.21, 0.1051, 0.0374], ["H", "2i", 0.2338, 0.789, 0.5637], ["H", "2i", 0.255, 0.1178, 0.5524], ["H", "2i", 0.2697, 0.4598, 0.9616], ["H", "2i", 0.3286, 0.2331, 0.7029], ["H", "2i", 0.3445, 0.8501, 0.2894], ["H", "2i", 0.3987, 0.4547, 0.7789], ["H", "2i", 0.4207, 0.1647, 0.9749], ["H", "2i", 0.4128, 0.8633, 0.4701], ["H", "2i", 0.4394, 0.6579, 0.5845], ["H", "2i", 0.4095, 0.1196, 0.1773], ["H", "2i", 0.4784, 0.8518, 0.7124], ["H", "2i", 0.5265, 0.6693, 0.8352], ["Al", "2i", 0.2554, 0.8722, 0.876], ["C", "2i", 0.0396, 0.8667, 0.7999], ["C", "2i", 0.1465, 0.2001, 0.5009], ["C", "2i", 0.1978, 0.4483, 0.3201], ["C", "2i", 0.1977, 0.3842, 0.4376], ["C", "2i", 0.21, 0.3816, 0.9188], ["C", "2i", 0.2309, 0.2647, 0.7631], ["C", "2i", 0.2502, 0.6196, 0.2636], ["C", "2i", 0.2504, 0.6926, 0.144], ["C", "2i", 0.2497, 0.759, 0.041], ["C", "2i", 0.2604, 0.4309, 0.7928], ["C", "2i", 0.2789, 0.1843, 0.9626], ["C", "2i", 0.2986, 0.6426, 0.4466], ["C", "2i", 0.3026, 0.7173, 0.3295], ["C", "2i", 0.3502, 0.7444, 0.5198], ["C", "2i", 0.4836, 0.8145, 0.8047], ["O", "2i", 0.2469, 0.1159, 0.8705]], "relaxed_in": "r²SCAN+rVV10", "before_relaxation": {"source": "a measured one from the Crystallography Open Database", "space_group": "P-1", "cell": {"a": 7.933, "b": 8.134, "c": 12.423, "alpha": 72.66, "beta": 84.98, "gamma": 83.05}, "sites": [["N", "2i", 0.2476, 0.4926, 0.4861], ["H", "2i", 0.0123, 0.7692, 0.8194], ["H", "2i", 0.0373, 0.0295, 0.1936], ["H", "2i", 0.0581, 0.2309, 0.5337], ["H", "2i", 0.0762, 0.9117, 0.7087], ["H", "2i", 0.0834, 0.395, 0.9286], ["H", "2i", 0.1172, 0.1736, 0.4226], ["H", "2i", 0.1168, 0.2793, 0.7321], ["H", "2i", 0.1666, 0.4039, 0.2585], ["H", "2i", 0.1907, 0.5309, 0.7482], ["H", "2i", 0.2105, 0.13, 0.026], ["H", "2i", 0.2462, 0.7795, 0.5571], ["H", "2i", 0.2502, 0.1528, 0.5166], ["H", "2i", 0.2605, 0.4505, 0.9548], ["H", "2i", 0.3166, 0.252, 0.6977], ["H", "2i", 0.3306, 0.8414, 0.2882], ["H", "2i", 0.3827, 0.4504, 0.7782], ["H", "2i", 0.3977, 0.1793, 0.9748], ["H", "2i", 0.398, 0.8515, 0.4684], ["H", "2i", 0.4295, 0.6716, 0.5649], ["H", "2i", 0.4309, 0.1275, 0.1795], ["H", "2i", 0.4741, 0.8948, 0.7078], ["H", "2i", 0.4958, 0.7097, 0.8005], ["Al", "2i", 0.2588, 0.8909, 0.8645], ["C", "2i", 0.0515, 0.8848, 0.7905], ["C", "2i", 0.1525, 0.2247, 0.4781], ["C", "2i", 0.2, 0.4707, 0.3025], ["C", "2i", 0.2014, 0.4041, 0.419], ["C", "2i", 0.2086, 0.3799, 0.9164], ["C", "2i", 0.2329, 0.2689, 0.7584], ["C", "2i", 0.2482, 0.6368, 0.2505], ["C", "2i", 0.2488, 0.7126, 0.1297], ["C", "2i", 0.2503, 0.7797, 0.0284], ["C", "2i", 0.2617, 0.4276, 0.7912], ["C", "2i", 0.2765, 0.1915, 0.9575], ["C", "2i", 0.2953, 0.6525, 0.436], ["C", "2i", 0.2967, 0.728, 0.3202], ["C", "2i", 0.3467, 0.747, 0.5134], ["C", "2i", 0.4768, 0.835, 0.7888], ["O", "2i", 0.2556, 0.1248, 0.8626]]}}, "values": {"formation_energy_eV_per_atom": -0.11, "energy_above_hull_meV_per_atom": 244, "cohesive_energy_eV_per_atom": 4.57, "band_gap_eV": 3.22, "gap_is_direct": false, "least_direct_gap_eV": 3.25, "density_g_per_cm3": 1.22, "volume_Å3_per_atom": 8.85, "magnetic_order": "none", "covalent_groups_of_non_metals_per_formula_unit": {"C9H8N": 1, "CH3": 2, "C4H8O": 1}, "dimensions_of_bonding": 0, "is_polar": false, "nearest_neighbours_Å": {"H–C": 1.08, "C–C": 1.22, "N–C": 1.34, "C–O": 1.47, "Al–O": 1.89}, "neighbours": {"N": "2 C at 1.34 Å (119° apart)", "H1, H2, H3, H4, H5, H6, H7, H8, H9, H10, H11, H12, H13, H14, H15, H16, H17, H18, H19, H20, H21 and H22": "1 C at 1.08 to 1.10 Å", "Al": "1 O at 1.89 Å and 3 C (2 at 1.97 and 1 at 1.98 Å) [AlOC₃ tetrahedron, angles 99 to 117°]", "C1 and C15": "3 H at 1.09 to 1.10 Å and 1 Al at 1.97 to 1.98 Å", "C2 and C14": "3 H at 1.09 Å and 1 C at 1.50 Å", "C3 and C13": "1 H at 1.08 Å and 2 C at 1.39 to 1.40 Å (C–C–C 119°)", "C4 and C12": "1 N at 1.34 Å and 2 C at 1.39 to 1.50 Å", "C5 and C10": "2 H at 1.09 Å (108 to 109° apart) and 2 C at 1.51 to 1.53 Å (C–C–C 102 to 104°)", "C6 and C11": "2 H at 1.09 Å (110 to 111° apart), 1 O at 1.47 Å and 1 C at 1.51 to 1.52 Å (O–C–C 104 to 105°)", "C7": "3 C (2 at 1.40 and 1 at 1.42 Å)", "C8": "2 C at 1.22 and 1.42 Å (179° apart)", "C9": "1 C at 1.22 Å and 1 Al at 1.97 Å (C–C–Al 178°)", "O": "2 C at 1.47 Å (110° apart) and 1 Al at 1.89 Å"}, "lowest_mixture_of_other_formulas": [{"formula": "CH4", "space_group": "I-43m", "share_of_atoms": 0.625, "formation_energy_eV_per_atom": -0.258, "structure_is_from": "the Materials Project"}, {"formula": "C", "share_of_atoms": 0.25}, {"formula": "NH3", "space_group": "P2_13", "share_of_atoms": 0.067, "formation_energy_eV_per_atom": -0.365, "structure_is_from": "the Materials Project"}, {"formula": "Al2O3", "space_group": "R-3c", "share_of_atoms": 0.042, "formation_energy_eV_per_atom": -3.369, "structure_is_from": "the Materials Project"}, {"formula": "AlN", "space_group": "P6_3mc", "share_of_atoms": 0.017, "formation_energy_eV_per_atom": -1.678, "structure_is_from": "the Materials Project"}], "energy_above_that_mixture_meV_per_atom": 244}, "measured": ["Measured at 100 K: a = 7.933 Å, b = 8.134 Å, c = 12.423 Å, α = 72.66°, β = 84.98° and γ = 83.05° (Winkelhaus et al., Dalton transactions, 2012; COD 7019828). The relaxed volume is 6.7% smaller. In the measured cell, the relaxed fractional coordinates put every atom but H within 0.30 Å of its measured place, and every H within 0.52 Å. A measured place of H is often rough, above all where it was found with X-rays, which hardly see H and put it too near the atom that it is bonded to."], "notes_on_the_results": {"notes": ["DFT reaches this structure both by itself and after a learned potential has taken the relaxation's first steps. No distortion of lower symmetry was looked for, except any that an order of spins or orbitals brings, so the crystal may be unstable against one.", "Its volume ends 7% smaller than in the measured structure from which it began. The calculation leaves out thermal and zero-point expansion.", "The strongest bonds, judged by their lengths, form separate AlC₁₅ONH₂₂ groups, and the shortest contact between those is H–H at 2.23 Å. Between atoms other than H it is N–C at 3.18 Å.", "No moments survive from a start with parallel spins.", "The band gap is indirect, from Γ to the zone-boundary point k = (0, 0, 0.5). At their nearest, the two edges' k-points lie 0.27 Å⁻¹ apart. The least direct gap lies at the zone-boundary point k = (0, 0, 0.5). Here k is in the reciprocal axes of the conventional cell."]}, "run_times": {"relaxation_and_ground_state": ["The learned potential PET-MAD, first guess at the structure, which DFT may not use (80 atoms): 34 s on 4 vCPUs (Intel Xeon).", "r²SCAN+rVV10 single point, 2 runs (80 atoms, 18 k-points, spin-polarised): 12 to 28 s each on 16 vCPUs.", "r²SCAN+rVV10 relaxation, 4 runs (80 atoms): from 10 s (18 k-points, 2 steps) to 62 s (72 k-points, 2 steps) on 16 vCPUs, summing to 2.4 min.", "r²SCAN+rVV10 single point with band energies, 3 runs (80 atoms, 18 k-points): from 13 s (bands at 30 k-points) to 32 s (bands at 95 k-points) on 16 vCPUs, summing to 59 s.", "Together these used 67 vCPU-minutes."]}}